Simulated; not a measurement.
{"formula": "Ni2VGa", "space_group": "Fm-3m", "property": "relaxed structure and ground state", "method": {"name": "vdW-DF3-opt2", "program": "VASP 6.6.1", "in_general": "The crystal is relaxed with density functional theory in VASP, a plane-wave PAW code, using vdW-DF3-opt2, a nonlocal van der Waals functional, with spin. DFT starts from a learned potential's guess (PET-MAD or PET-OMat) where that lies near the starting structure, and from the starting structure too where the guess goes far. A few collinear magnetic orders are tried wherever a moment survives, and the relaxation keeps the starting symmetry unless such an order lowers it. All this is at 0 K, for perfectly ordered crystals, without zero-point energy, spin–orbit coupling or a Hubbard U. VASP gives the energies, forces and stresses, and our own optimiser moves the atoms and the cell, with the stress corrected for the finite cutoff."}, "values": {"volume_Å3_per_atom": 11.95, "density_g_per_cm3": 8.27, "formation_energy_eV_per_atom": -0.289, "band_gap_eV": 0.0, "magnetic_order": "none"}, "structure": {"cell": {"a": 5.762}, "sites": [["Ni", "8c", 0.25, 0.25, 0.25], ["V", "4a", 0, 0, 0], ["Ga", "4b", 0.5, 0.5, 0.5]], "relaxed_in": "vdW-DF3-opt2", "starting_structure": "a measured one from the Crystallography Open Database", "before_relaxation": {"space_group": "Fm-3m", "cell": {"a": 5.806}, "sites": [["Ni", "8c", 0.25, 0.25, 0.25], ["V", "4a", 0, 0, 0], ["Ga", "4b", 0.5, 0.5, 0.5]]}}, "measured": ["Measured at an unlisted temperature: a = 5.806 Å (Dopovidi Akademii Nauk Ukrains'koi RSR, page 1329, 1962; COD 1522462). The relaxed volume is 2.3% smaller."], "notes_on_the_results": {"notes": ["Relaxed Ni₂VGa: space group Fm-3m, 4 atoms in the primitive cell, 11.95 Å³ per atom, 8.27 g/cm³", "Neighbours: Ni has 4 Ga at 2.49 Å, 4 V at 2.49 Å and 6 Ni at 2.88 Å. V has 8 Ni at 2.49 Å and 6 Ga at 2.88 Å. Ga has 8 Ni at 2.49 Å and 6 V at 2.88 Å.", "Formation energy: −0.289 eV per atom, from ferromagnetic fcc Ni (space group Fm-3m), bcc V (space group Im-3m) and α-Ga (space group Cmce).", "Magnetism: no moments. No lower state came from starting with parallel or opposed spins.", "Band gap (vdW-DF3-opt2): none, so it is a metal. The density of states at the Fermi level, averaged over about 0.1 eV, is 0.82 per eV per atom."]}, "run_times": {"this_calculation": ["VASP, vdW-DF3-opt2 single point, 7 runs (light settings): from 28 s (4 atoms, 8×8×8 k-mesh, spin-polarised) to 2.2 min (8 atoms, 256 k-points, spin-polarised) on 16 vCPUs, summing to 7.1 min.", "The learned potential PET-OMat, finite-difference Hessian to precondition DFT's relaxation, 2 runs (4 atoms): 7 to 8 s each on 4 vCPUs (Intel Xeon).", "VASP, vdW-DF3-opt2 relaxation, 2 runs (4 atoms): 74 s (432 k-points, 3 steps) and 2.6 min (13×13×13 k-mesh, 4 steps) on 16 vCPUs.", "VASP, vdW-DF3-opt2 single point with band energies (4 atoms, 1,024 k-points, bands at 96 k-points): 51 s on 16 vCPUs (AMD EPYC).", "Together these used 3.2 vCPU-hours."]}}